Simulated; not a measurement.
{"formula": "NaScPo2", "space_group": "R-3m", "property": "electric field gradients and quadrupole couplings", "method": {"name": "r²SCAN+rVV10", "program": "dft", "known_error": "In our tests on 74 crystals, 83 quadrupole couplings of various elements lay typically 10% from the measured ones, and within 25% four times in five, though small ones can be far off."}, "notes": ["The gradients are for atoms at rest. Vzz is the tensor's principal value of largest size. A coupling is the size of eQVzz/h, for the isotope's tabulated quadrupole moment Q (Stone, IAEA, INDC(NDS)-0833, 2021).", "Spin–orbit coupling is left out, which can move the gradients at and beside Po. In our tests it moved some heavy elements' by next to nothing, and Bi's in Bi₂Se₃ by over half.", "We haven't compared a gradient at Po with measurement, so the known error doesn't cover it.", "The remaining notes are on the crystal's structure and ground state.", "Nearly all the compounds of Po from which the hull is built are copies of like elements' compounds, so a missing competing phase is likelier than usual.", "Without spin–orbit coupling, the gap in r²SCAN+rVV10 of a compound of Pb, Bi or Po can be far wider than the real one, as it is in PbTe and Bi₂Te₃.", "With spin–orbit coupling a gap in r²SCAN+rVV10 is usually too narrow, so it needn't be nearer the real one than the gap without."], "values": {"sites": {"Na": {"Vzz_1e21_V_per_m2": -0.102, "asymmetry": 0.0, "Vzz_axis": "along c", "isotope": "23Na", "quadrupole_coupling_size_MHz": 0.257, "highest_NQR_line_MHz": 0.129}, "Sc": {"Vzz_1e21_V_per_m2": -0.41, "asymmetry": 0.0, "isotope": "45Sc", "quadrupole_coupling_size_MHz": 2.19, "highest_NQR_line_MHz": 0.469}, "Po": {"Vzz_1e21_V_per_m2": -0.94, "asymmetry": 0.0}}}, "structure": {"cell": {"a": 4.321, "c": 22.802}, "sites": [["Na", "3a", 0, 0, 0], ["Sc", "3b", 0, 0, 0.5], ["Po", "6c", 0, 0, 0.2416]], "relaxed_in": "r²SCAN+rVV10", "starting_structure": "a guess, made by putting other elements into another crystal's structure, with its cell estimated from like compounds, by learned potentials and a fit to DFT's volumes"}, "ground_state": {"method": "r²SCAN+rVV10", "program": "dft", "energy_above_hull_meV_per_atom": 0, "magnetic_order": "none"}, "notes_on_the_results": {"notes": ["The remaining notes are on the crystal's structure and ground state.", "Spin–orbit coupling takes the ground state's density of states at the Fermi level from 0.00 to 0.10 per eV per atom."]}, "run_times": {"this_property": ["r²SCAN+rVV10 single point with electric field gradients (4 atoms, 392 k-points): 18 s on 4 vCPUs (Intel Xeon)."]}}